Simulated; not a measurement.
{"step": "HCOOH* + F* → HCOO* + HF*", "covered_by": "F*, 10 in the cell, or 9.9 a nm²", "face": "Rh(111)", "about": "Part of a network of reactions for the thermal atomic layer deposition of Rh on itself. The slab was cut from the crystal at rev-vdW-DF2's lattice (a = 3.811 Å), and is 6.6 Å thick, with its lowest 50% of atoms held. In rev-vdW-DF2's tests of this slab with Cl, CO and an adatom, a finer k-mesh than the energies' moved an energy of adsorption by up to 0.01 eV (0.6%), a wider cell (where the site was the same) by 0.04 eV (2.1%), and more held layers by 0.06 eV (3.0%), where the percentages are of those energies' mean size. The clean slab has no moment in rev-vdW-DF2, but r²SCAN+rVV10 has a magnetic state that is 3 meV an atom lower, which isn't used.", "method": "Plane-wave PAW DFT in our DFT code. rev-vdW-DF2 made the structures and vibrations, from starts that learned potentials proposed, and r²SCAN+rVV10, optB88-vdW and RPBE are single points on those structures. optB88-vdW is close kin to rev-vdW-DF2, so their agreement shows little. RPBE has no dispersion, so it binds large fragments too weakly, to the slab and to each other. A star marks what is adsorbed. Energies are electronic, with no zero-point energy unless they say so. PET-MAD ran with D3 dispersion. The slab is Rh64, with its lowest 32 atoms held, in a cell of 1.01 nm² by 22.5 Å, with a dipole correction. Its k-mesh is 2×2 shifted for structures and 3×3 shifted for energies, which are extrapolated from a Gaussian smearing of 0.2 eV. Each energy had a search for lower electronic states. rev-vdW-DF2's also tested for a magnet, and the other methods have spin only where it found one. In a bond or a structure the slab's atoms are marked (s) and the layer's (l), and z is from the slab's highest atom under the layer alone. Atoms count as bonded within 1.22 times the sum of their covalent radii plus 0.1 Å, and hollows of different stacking aren't told apart. Wavenumbers are with the slab held still, so by the reduced mass the stretch of a bond to one of its atoms is too low, by up to about half where that atom is much the lighter. The layer is held still too, so the stretch of a heavy atom's bond to one of its light atoms can be several times too low. The layer's copies are spectators, and whatever the equation names is added to them. Every structure has that same count, which stay whole on the slab but are arranged anew, and its energy is taken against the layer alone, as its own search arranged it, which needn't be the lowest way. What is added can squeeze the spectators into the rest of a small cell, which can cost more than on a wide face at this coverage. Only a metal atom that is added, bare or in a complex, may bond to spectators, and not if one of its ligands is their like. Any other bond to one counts as another species, and so as another step. Whether such a layer would form, or last at a process's temperature, isn't tested here. Each reactant and product is at its lowest found, in a cell of its own with the whole layer.", "the_layer_alone_in_rev-vdW-DF2": {"copies_by_their_bonds": {"F to 2 Rh": 4, "F to 1 Rh": 3, "F to 3 Rh": 3}}, "search": "The learned potential PET-MAD began 18 scans and 40 guesses with the bonds half made, tried tops in 64 further arrangements of the spectators, and refined the lowest. DFT tried 2 of its lowest paths, and a lower one may exist. Moves between sites, of the spectators too, are taken to be faster than the step.", "known_errors": ["Against 15 barriers of small molecules on Ru, Rh, Ir and NiAl, derived from measurements (three are those of functionals that match molecular beams, one of them RPBE), the mean absolute error was 0.41 eV (46% of the mean size) in rev-vdW-DF2, 0.50 (55%) in r²SCAN+rVV10, 0.35 (39%) in optB88-vdW and 0.16 (18%) in RPBE. On average rev-vdW-DF2 put the 7 from the gas 0.56 eV (77%) too low, the 5 splittings on the surface 0.29 eV (31%) too low and the 3 recombinations 0.28 eV (22%) too high. In rev-vdW-DF2, 29 differences between them of over 0.2 eV (0.87 on average) were 58% off, and 86% had the right sign. So rev-vdW-DF2 missed our pass mark (0.2 eV and 25%, with differences under 50% off and 85% right in sign). RPBE met it. Trends between faces are barely tested. No measured case had a halogen, a precursor or a large ligand, or was on Mo or a silicide.", "That check is of clean faces. Among spectators only two values were checked, water's binding among O on Ru and CO's barrier to burning among O on Rh (with 0.44 of a layer, against the measured 0.5), and the mean absolute error was 0.18 eV (20% of the mean size) in rev-vdW-DF2, 0.33 (37%) in r²SCAN+rVV10, 0.18 (21%) in optB88-vdW and 0.27 (30%) in RPBE. These are too few for a pass.", "A lower arrangement may exist. A fragment that is no step's reactant has seldom had such a start.", "Of 161 random states and tops on covered faces, a search twice as long from another seed found one lower by over 0.1 eV for 29 (18%), by 1.12 eV at most, and only a higher one for 25. It found one for 1 of the 2 that had none.", "In 14 random cases with no spin in the narrower cells, VASP's r²SCAN+rVV10 gave the saddles' heights over their two ends within 0.008 eV of this program's on average (1.0% of their mean size), and 0.04 eV at worst."], "outcome": "On the lowest proposed path DFT couldn't converge this step's saddle, so the barrier is only an estimate, which may be too high or too low. The top is no stationary point: DFT relaxed it with its reacting coordinates held where PET-MAD's path was highest, and with springs on any other bond within the adsorbate that was about to part. ", "top_above_the_products_eV": {"clean": {"rev-vdW-DF2": 0.18, "r²SCAN+rVV10": 0.1, "optB88-vdW": 0.16, "RPBE": 0.33}}, "reaction_energy_eV": {"covered": {"rev-vdW-DF2": -0.76, "r²SCAN+rVV10": -0.74, "optB88-vdW": -0.74, "RPBE": -0.53, "range": "0.23 eV, 33% of their mean size (0.02 eV without RPBE)", "signs": "agree"}}, "in_rev-vdW-DF2": {"apart": {"HCOOH*": "O to 1 Rh", "F*": "F to 1 Rh", "HF*": "F to 1 Rh", "HCOO*": "O to 1 Rh (×2)"}, "at_the_top": {"bonds_to_the_slab_Å": {"O1–Rh(s)": [2.07], "F6–Rh(s)": [2.04]}, "own_bonds_Å": {"O1–C2": 1.26, "C2–H3": 1.1, "C2–O4": 1.29, "O4–H5": 1.14, "H5–F6": 1.2}, "bader_charge_e": -0.42, "bader_charges_e": {"O1": -1.04, "C2": 1.57, "H3": 0.14, "O4": -1.14, "H5": 0.67, "F6": -0.62}, "work_function_eV": {"the_layer_alone": 7.8, "with_it": 7.19}, "wavenumbers_cm-1": "129i 92 103 130 177 233 295 345 546 706 964 1064 1204 1255 1331 1359 1634 2997", "to_the_nearest_spectators_Å": ["O1–F(l) 2.75", "F6–F(l) 2.80", "O1–F(l) 2.87"], "structure_Å": "O1 0.00 0.00 2.05; C2 -0.99 -0.06 2.82; H3 -0.91 -0.73 3.69; O4 -2.10 0.57 2.66; H5 -1.90 1.64 2.33; F6 -1.60 2.76 1.99; Rh(s) -0.02 0.40 0.02; Rh(s) -1.35 2.72 -0.03; F(l) 0.03 -2.69 1.50; F(l) -3.92 4.24 1.50; F(l) 2.85 0.30 1.86"}}, "notes": ["HF* is bound differently on the clean face (no bond to the slab), so the two faces' values are of unlike states."], "notes_on_the_results": {"doubts": ["In rev-vdW-DF2 2 of 5 starts of HF* didn't stay as they were. The lowest of those bonded to a spectator, or changed or pushed off one, 0.00 eV above the given state."]}, "run_times": ["a search for a fragment's layers with the learned potential PET-MAD (88 atoms): 1,709 s on 16 vCPUs (AMD EPYC).", "anneals by molecular dynamics, and relaxations with a learned potential, and not DFT (74 atoms): 104 s on one shared H100.", "relaxations with a learned potential, and not DFT (74 atoms): 1 s on one shared H100.", "rev-vdW-DF2 relaxation of a slab in our DFT code, 4 runs (74 atoms): 43 to 80 s each on 16 vCPUs (AMD EPYC).", "rev-vdW-DF2 single point on a slab in our DFT code, with a search for lower electronic states, 3 runs (74 to 80 atoms): 16 to 552 s each on 16 vCPUs (AMD EPYC, Intel Xeon).", "a search for a fragment's poses with the learned potential PET-MAD (69 atoms): 564 s on 16 vCPUs (AMD EPYC).", "a search for a step's saddles with the learned potential PET-MAD, 2 runs (70 to 80 atoms): 1,910 to 3,645 s each on 16 vCPUs (AMD EPYC, Intel Xeon).", "a search for a fragment's poses among spectators with the learned potential PET-MAD (79 atoms): 481 s on 16 vCPUs (AMD EPYC).", "rev-vdW-DF2 search for a saddle and its ends in our DFT code, with the learned potential PET-MAD choosing the steps (80 atoms): 973 s on 16 vCPUs (AMD EPYC).", "r²SCAN+rVV10 single point on a slab in our DFT code, with a search for lower electronic states, 2 runs (74 to 80 atoms): 117 to 224 s each on 16 vCPUs (AMD EPYC, Intel Xeon).", "optB88-vdW single point on a slab in our DFT code, with a search for lower electronic states, 2 runs (74 to 80 atoms): 38 to 52 s each on 16 vCPUs (AMD EPYC).", "RPBE single point on a slab in our DFT code, with a search for lower electronic states, 2 runs (74 to 80 atoms): 30 to 38 s each on 16 vCPUs (AMD EPYC).", "rev-vdW-DF2 force constants of an adsorbate by finite differences in our DFT code (80 atoms): 657 s on 16 vCPUs (Intel Xeon)."]}